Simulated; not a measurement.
{"material": "Au on 3C-SiC(110)", "family": "contacts to silicon carbide", "design": {"semiconductor": "3C-SiC", "face": "(110)", "contact": "Au"}, "name": "Au on 3C-SiC(110)", "semiconductor": "3C-SiC", "semiconductor_face": "(110)", "contact": "Au", "contact_structure": "fcc", "contact_space_group": "Fm-3m", "spin": "none, so any magnetic order is left out", "terminating_element": null, "segregated_element": null, "method": "Periodic cells of alternating semiconductor and contact, each with two interfaces and its own orientation of the contact, which takes the strain. The learned potential PET-MAD chose each cell's endings and arrangement. Our DFT code then relaxed all but the semiconductor's middle in r²SCAN (PAW, 480 eV). A barrier joins r²SCAN's Fermi level to the bulk's HSE06 band edges through the electrostatic potential in that middle, with spin–orbit coupling in the valence edge. It and the interface energy are means of the cell's two interfaces. The interface energy is against the bulk semiconductor and the strained contact, whose strain energy is the learned potential's, at the chemical potentials given, which are in the middle of any range that is left free, and against the pure element for any added atoms. That with no reservoir has each cell at the potentials that favour it least, of those that the two crystals allow. A relaxation has settled once its forces are under 0.12 eV/Å and the next step promises under 0.03 eV, or once they are under 0.35 eV/Å and two steps have gained under 0.03 eV.", "check_against_measurements": {"summary": "This method failed its comparison with measurements on such contacts. Against 8 published barriers of cleanly laid or reacted contacts on bare 6H-SiC, it was 0.39 eV off (root mean square), and 0.18 eV too high on average. Seven more, on oxygen-covered 3C-SiC, were 0.71 eV too low. Over all 15, the difference between two contacts was 0.51 eV off, which is worse than the 0.41 eV of predicting none, and had the right sign in only 12 of 23 pairs that differ by 0.2 eV or more. Most compounds, and interface energies, are unchecked. The calculated gaps are 0.11 to 0.14 eV under the measured ones in Hara's thesis (Kyoto University). So these values are this method's, and aren't known to be a real contact's.", "properties": {}}, "notes": ["every interface is clean and at 0 K; the search lets the outer 3 to 4 Å of each crystal mix, which for a reactive metal can take up most or all of the contact, as that may be only 11 Å thick", "the search is short and can miss the lowest arrangement, and the barriers have no image lowering or band bending", "the k-mesh is shifted to leave out the zone's centre, so states at a band's very edge aren't sampled; a negative barrier means that the Fermi level lies in the band, and its size is rough", "VASP supplied the band edges' small steps from the k-mesh to the true extrema, and the spin–orbit shift"], "caution": "Some of these results are doubtful; see the notes after them.", "electron_barrier_eV": 0.24, "hole_barrier_eV": 1.98, "hse06_band_gap_eV": 2.22, "interface_energy_J_per_m2": 1.77, "interface_energy_with_no_reservoir_J_per_m2": 2.07, "values_are": "means over the cells", "cells_without_a_result": 0, "barrier_standard_error_eV": 0.14, "barrier_standard_error_is": "from the 0.27 eV by which such a contact's cells usually scatter", "chemical_potentials_against_the_elements_eV": {"Si": -0.36, "C": -0.36, "Au": 0.0}, "cells": [{"contact_face": "(110)", "contact_strains_percent": [5.6, 5.6], "area_angstrom2": 26.8, "formula": "C24Au18Si28", "electron_barrier_eV": -0.05, "hole_barrier_eV": 2.27, "interface_energy_J_per_m2": 1.56, "k_mesh": [6, 6, 1], "largest_force_eV_per_angstrom": 0.082, "relaxation_settled": true, "thickest_mixed_layer_angstrom": 0.0, "contact_atoms": 18, "contact_atoms_over_3.6_angstrom_from_the_semiconductors": 10, "structure_from_the_learned_potential": {"lattice_angstrom": [[3.079, 4.354, 0.0], [-3.079, 4.354, 0.0], [1.508, -2.165, 33.101]], "species": ["Au", "Au", "Au", "Au", "Au", "Au", "Si", "Si", "Si", "Si", "C", "C", "C", "C", "Si", "Si", "Si", "C", "Si", "C", "Si", "C", "Si", "C", "Si", "C", "Si", "C", "Si", "C", "Si", "C", "Si", "C", "Si", "C", "Si", "C", "Si", "C", "Si", "C", "Si", "C", "Si", "C", "Si", "C", "Si", "Si", "C", "C", "C", "C", "Si", "Si", "Si", "Si", "Au", "Au", "Au", "Au", "Au", "Au", "Au", "Au", "Au", "Au", "Au", "Au"], "cartesian_positions_angstrom": [[1.543, 5.168, -13.703], [-1.535, 5.174, -13.701], [0.005, 3.038, -12.444], [-0.002, 7.393, -12.443], [1.539, 5.755, -10.742], [-1.54, 5.626, -10.728], [0.079, 3.898, -10.205], [-0.082, 8.252, -10.205], [-1.538, 6.522, -8.433], [-1.539, 2.199, -8.432], [-0.006, 7.606, -8.434], [0.007, 3.252, -8.434], [1.54, 5.434, -6.94], [-1.539, 5.421, -6.932], [0.004, 4.355, -6.922], [-0.003, 0.001, -6.922], [-1.54, 6.53, -5.379], [-0.003, 7.616, -5.398], [-1.54, 2.179, -5.379], [0.0, 3.262, -5.398], [-3.079, 4.354, -3.848], [-1.539, 5.442, -3.848], [0.0, 4.354, -3.848], [1.539, 5.442, -3.848], [-1.539, 6.531, -2.309], [0.0, 7.619, -2.309], [-1.539, 2.177, -2.309], [0.0, 3.265, -2.309], [-3.079, 4.354, -0.77], [-1.539, 5.442, -0.77], [0.0, 4.354, -0.77], [1.539, 5.442, -0.77], [-1.539, 6.531, 0.77], [0.0, 7.619, 0.77], [-1.539, 2.177, 0.77], [0.0, 3.265, 0.77], [-3.079, 4.354, 2.309], [-1.539, 5.442, 2.309], [0.0, 4.354, 2.309], [1.539, 5.442, 2.309], [-1.539, 6.531, 3.848], [0.0, 7.619, 3.848], [-1.539, 2.177, 3.848], [0.0, 3.265, 3.848], [-3.078, 4.354, 5.379], [-1.539, 5.439, 5.397], [0.0, 4.354, 5.379], [1.54, 5.439, 5.397], [-1.54, 2.176, 6.922], [1.538, 2.176, 6.922], [-0.001, 7.602, 6.934], [-0.001, 3.25, 6.936], [1.541, 5.425, 8.435], [-1.54, 5.425, 8.435], [0.0, 4.359, 8.433], [0.001, -0.001, 8.433], [-1.556, 6.076, 10.202], [1.558, 6.075, 10.202], [0.001, 7.848, 10.733], [0.0, 3.521, 10.736], [-1.537, 5.199, 12.436], [1.544, 5.198, 12.436], [0.001, 7.331, 13.693], [0.001, 2.976, 13.694], [-1.544, 5.125, 15.162], [1.534, 5.125, 15.163], [-0.013, 7.3, 16.545], [-0.013, 2.946, 16.547], [-1.561, 5.142, 17.933], [1.519, 5.142, 17.933]]}, "structure_relaxed_in_r2scan": {"lattice_angstrom": [[3.079, 4.354, 0.0], [-3.079, 4.354, 0.0], [1.497, -2.128, 33.0]], "species": ["Au", "Au", "Au", "Au", "Au", "Au", "Si", "Si", "Si", "Si", "C", "C", "C", "C", "Si", "Si", "Si", "C", "Si", "C", "Si", "C", "Si", "C", "Si", "C", "Si", "C", "Si", "C", "Si", "C", "Si", "C", "Si", "C", "Si", "C", "Si", "C", "Si", "C", "Si", "C", "Si", "C", "Si", "C", "Si", "Si", "C", "C", "C", "C", "Si", "Si", "Si", "Si", "Au", "Au", "Au", "Au", "Au", "Au", "Au", "Au", "Au", "Au", "Au", "Au"], "cartesian_positions_angstrom": [[1.543, 5.094, -13.641], [-1.535, 5.096, -13.64], [0.001, 2.978, -12.441], [0.002, 7.331, -12.441], [1.541, 5.676, -10.698], [-1.538, 5.671, -10.698], [0.005, 3.862, -10.211], [-0.002, 8.215, -10.211], [-1.538, 6.539, -8.432], [-1.537, 2.186, -8.433], [0.002, 7.602, -8.428], [0.002, 3.249, -8.429], [1.54, 5.43, -6.924], [-1.537, 5.428, -6.924], [0.002, 4.356, -6.924], [0.001, 0.004, -6.925], [-1.538, 6.532, -5.387], [-0.0, 7.618, -5.389], [-1.54, 2.179, -5.387], [0.0, 3.262, -5.388], [-3.079, 4.354, -3.848], [-1.539, 5.442, -3.848], [0.0, 4.354, -3.848], [1.539, 5.442, -3.848], [-1.539, 6.531, -2.309], [0.0, 7.619, -2.309], [-1.539, 2.177, -2.309], [0.0, 3.265, -2.309], [-3.079, 4.354, -0.77], [-1.539, 5.442, -0.77], [0.0, 4.354, -0.77], [1.539, 5.442, -0.77], [-1.539, 6.531, 0.77], [0.0, 7.619, 0.77], [-1.539, 2.177, 0.77], [0.0, 3.265, 0.77], [-3.079, 4.354, 2.309], [-1.539, 5.442, 2.309], [0.0, 4.354, 2.309], [1.539, 5.442, 2.309], [-1.539, 6.531, 3.848], [0.0, 7.619, 3.848], [-1.539, 2.177, 3.848], [0.0, 3.265, 3.848], [-3.078, 4.357, 5.386], [-1.539, 5.44, 5.389], [0.0, 4.356, 5.386], [1.539, 5.44, 5.389], [-1.539, 2.18, 6.924], [1.539, 2.18, 6.924], [0.0, 7.606, 6.921], [0.0, 3.252, 6.921], [1.539, 5.424, 8.427], [-1.539, 5.424, 8.427], [0.0, 4.36, 8.43], [0.0, 0.006, 8.43], [-1.539, 6.032, 10.213], [1.539, 6.032, 10.213], [0.0, 7.84, 10.692], [0.0, 3.486, 10.691], [-1.538, 5.129, 12.438], [1.54, 5.129, 12.438], [0.0, 7.254, 13.635], [0.0, 2.899, 13.636], [-1.548, 5.116, 15.142], [1.529, 5.116, 15.142], [-0.017, 7.318, 16.499], [-0.017, 2.963, 16.5], [-1.566, 5.143, 17.856], [1.514, 5.144, 17.856]]}}, {"contact_face": "(100)", "contact_strains_percent": [5.6, -0.5], "area_angstrom2": 53.6, "formula": "C52Au44Si56", "electron_barrier_eV": 0.46, "hole_barrier_eV": 1.76, "interface_energy_J_per_m2": 1.78, "k_mesh": [4, 4, 1], "largest_force_eV_per_angstrom": 0.089, "relaxation_settled": true, "thickest_mixed_layer_angstrom": 0.0, "contact_atoms": 44, "contact_atoms_over_3.6_angstrom_from_the_semiconductors": 30, "structure_from_the_learned_potential": {"lattice_angstrom": [[6.157, 0.0, 0.0], [0.0, 8.707, 0.0], [-1.548, 2.166, 36.441]], "species": ["Au", "Au", "Au", "Au", "Au", "Au", "Au", "Au", "Au", "Au", "Au", "Au", "Au", "Si", "Si", "Si", "Si", "C", "C", "C", "C", "Si", "Si", "C", "C", "Si", "Si", "C", "C", "Si", "Si", "C", "C", "Si", "Si", "Si", "C", "Si", "C", "Si", "C", "Si", "C", "Si", "C", "Si", "C", "Si", "C", "Si", "C", "Si", "C", "Si", "C", "Si", "C", "Si", "C", "Si", "C", "Si", "C", "Si", "C", "Si", "C", "Si", "C", "Si", "C", "Si", "C", "Si", "C", "Si", "C", "Si", "C", "Si", "C", "Si", "C", "Si", "C", "Si", "C", "Si", "C", "Si", "C", "Si", "C", "Si", "C", "Si", "C", "Si", "C", "Si", "Si", "C", "C", "Si", "Si", "C", "C", "Si", "Si", "C", "C", "Si", "Si", "C", "C", "C", "C", "Si", "Si", "Si", "Si", "Au", "Au", "Au", "Au", "Au", "Au", "Au", "Au", "Au", "Au", "Au", "Au", "Au", "Au", "Au", "Au", "Au", "Au", "Au", "Au", "Au", "Au", "Au", "Au", "Au", "Au", "Au", "Au", "Au", "Au", "Au"], "cartesian_positions_angstrom": [[4.773, 3.271, -14.32], [1.389, 3.268, -14.322], [1.47, 6.284, -14.277], [4.692, 6.283, -14.276], [1.546, 0.502, -13.952], [4.611, 0.504, -13.949], [3.077, 4.632, -12.756], [0.002, 7.597, -12.165], [3.08, 7.615, -12.154], [4.626, 2.422, -11.661], [1.532, 2.424, -11.659], [4.649, 5.731, -10.699], [1.51, 5.73, -10.699], [6.155, 3.884, -10.247], [3.078, 3.936, -10.239], [3.079, 0.048, -10.024], [0.001, 0.036, -10.021], [4.624, 1.053, -9.953], [1.535, 1.053, -9.954], [3.079, 3.218, -8.495], [0.0, 3.218, -8.488], [4.62, 2.125, -8.446], [1.538, 2.125, -8.446], [3.079, 7.65, -8.453], [0.0, 7.661, -8.44], [1.533, 6.604, -8.435], [4.625, 6.605, -8.435], [4.618, 5.433, -6.968], [1.539, 5.433, -6.967], [3.079, 4.349, -6.973], [0.0, 4.346, -6.97], [1.541, 1.086, -6.893], [4.616, 1.086, -6.893], [3.079, 0.009, -6.896], [0.0, 0.013, -6.891], [4.618, 6.521, -5.388], [3.079, 3.28, -5.408], [4.617, 2.188, -5.376], [3.078, 7.604, -5.387], [1.539, 6.521, -5.388], [6.157, 3.278, -5.406], [1.54, 2.188, -5.376], [6.157, 7.605, -5.385], [0.0, 0.0, -3.848], [4.618, 5.442, -3.848], [0.0, 4.354, -3.848], [4.618, 1.088, -3.848], [3.079, 0.0, -3.848], [1.539, 5.442, -3.848], [3.079, 4.354, -3.848], [1.539, 1.088, -3.848], [1.539, 2.177, -2.309], [0.0, 7.619, -2.309], [1.539, 6.531, -2.309], [0.0, 3.265, -2.309], [4.618, 2.177, -2.309], [3.079, 7.619, -2.309], [4.618, 6.531, -2.309], [3.079, 3.265, -2.309], [3.079, 4.354, -0.77], [1.539, 1.088, -0.77], [3.079, 0.0, -0.77], [1.539, 5.442, -0.77], [6.157, 4.354, -0.77], [4.618, 1.088, -0.77], [6.157, 0.0, -0.77], [4.618, 5.442, -0.77], [4.618, 6.531, 0.77], [3.079, 3.265, 0.77], [4.618, 2.177, 0.77], [3.079, 7.619, 0.77], [1.539, 6.531, 0.77], [0.0, 3.265, 0.77], [1.539, 2.177, 0.77], [0.0, 7.619, 0.77], [0.0, 0.0, 2.309], [4.618, 5.442, 2.309], [0.0, 4.354, 2.309], [4.618, 1.088, 2.309], [3.079, 0.0, 2.309], [1.539, 5.442, 2.309], [3.079, 4.354, 2.309], [1.539, 1.088, 2.309], [1.539, 2.177, 3.848], [0.0, 7.619, 3.848], [1.539, 6.531, 3.848], [0.0, 3.265, 3.848], [4.618, 2.177, 3.848], [3.079, 7.619, 3.848], [4.618, 6.531, 3.848], [3.079, 3.265, 3.848], [3.078, 4.365, 5.377], [1.539, 1.073, 5.386], [3.079, -0.01, 5.388], [1.539, 5.456, 5.408], [0.0, 4.365, 5.377], [4.617, 1.074, 5.384], [-0.001, -0.01, 5.388], [4.618, 5.456, 5.406], [4.618, 2.19, 6.892], [1.539, 2.184, 6.897], [3.076, 3.262, 6.892], [0.002, 3.263, 6.892], [1.539, 6.525, 6.974], [4.618, 6.522, 6.972], [-0.001, 7.608, 6.966], [3.079, 7.609, 6.966], [6.151, 0.071, 8.434], [3.085, 0.072, 8.433], [4.618, 1.126, 8.439], [1.539, 1.115, 8.452], [3.08, 4.298, 8.448], [-0.002, 4.298, 8.448], [4.618, 5.39, 8.487], [1.539, 5.391, 8.494], [3.082, 3.223, 9.955], [6.15, 3.223, 9.955], [4.617, 2.208, 10.02], [1.538, 2.22, 10.024], [1.541, 6.112, 10.238], [4.616, 6.059, 10.245], [6.125, 7.906, 10.698], [3.109, 7.909, 10.699], [6.147, 4.594, 11.661], [3.084, 4.593, 11.662], [1.537, 1.076, 12.153], [4.617, 1.061, 12.166], [1.537, 6.804, 12.755], [3.069, 2.674, 13.943], [0.004, 2.674, 13.943], [3.148, 8.453, 14.279], [6.085, 8.452, 14.28], [3.228, 5.441, 14.32], [6.0, 5.443, 14.319], [1.535, 3.996, 16.16], [1.536, 1.184, 16.172], [1.536, 6.948, 16.218], [4.615, 3.972, 16.253], [4.616, 1.181, 16.192], [4.614, 6.97, 16.323], [0.009, 2.576, 18.22], [0.028, 8.424, 18.222], [0.032, 5.47, 18.221], [3.06, 2.575, 18.218], [3.041, 8.424, 18.221], [3.036, 5.47, 18.22], [4.611, 1.178, 20.248], [4.612, 6.969, 20.121], [4.61, 3.97, 20.186], [1.534, 1.181, 20.268], [1.533, 6.946, 20.225], [1.534, 3.993, 20.277]]}, "structure_relaxed_in_r2scan": {"lattice_angstrom": [[6.157, 0.0, 0.0], [0.0, 8.707, 0.0], [-1.546, 2.165, 36.335]], "species": ["Au", "Au", "Au", "Au", "Au", "Au", "Au", "Au", "Au", "Au", "Au", "Au", "Au", "Si", "Si", "Si", "Si", "C", "C", "C", "C", "Si", "Si", "C", "C", "Si", "Si", "C", "C", "Si", "Si", "C", "C", "Si", "Si", "Si", "C", "Si", "C", "Si", "C", "Si", "C", "Si", "C", "Si", "C", "Si", "C", "Si", "C", "Si", "C", "Si", "C", "Si", "C", "Si", "C", "Si", "C", "Si", "C", "Si", "C", "Si", "C", "Si", "C", "Si", "C", "Si", "C", "Si", "C", "Si", "C", "Si", "C", "Si", "C", "Si", "C", "Si", "C", "Si", "C", "Si", "C", "Si", "C", "Si", "C", "Si", "C", "Si", "C", "Si", "C", "Si", "Si", "C", "C", "Si", "Si", "C", "C", "Si", "Si", "C", "C", "Si", "Si", "C", "C", "C", "C", "Si", "Si", "Si", "Si", "Au", "Au", "Au", "Au", "Au", "Au", "Au", "Au", "Au", "Au", "Au", "Au", "Au", "Au", "Au", "Au", "Au", "Au", "Au", "Au", "Au", "Au", "Au", "Au", "Au", "Au", "Au", "Au", "Au", "Au", "Au"], "cartesian_positions_angstrom": [[4.772, 3.268, -14.296], [1.388, 3.267, -14.296], [1.46, 6.285, -14.263], [4.7, 6.284, -14.263], [1.542, 0.5, -13.92], [4.617, 0.5, -13.92], [3.08, 4.635, -12.724], [0.0, 7.605, -12.148], [3.08, 7.608, -12.151], [4.622, 2.376, -11.655], [1.536, 2.376, -11.655], [4.646, 5.761, -10.69], [1.512, 5.762, -10.691], [6.158, 3.907, -10.254], [3.078, 3.956, -10.25], [3.079, 0.009, -10.032], [0.0, 0.005, -10.016], [4.622, 1.025, -9.942], [1.536, 1.025, -9.942], [3.079, 3.222, -8.508], [0.0, 3.22, -8.498], [4.62, 2.12, -8.459], [1.537, 2.12, -8.458], [3.079, 7.646, -8.437], [0.0, 7.654, -8.427], [1.534, 6.599, -8.439], [4.624, 6.599, -8.439], [4.619, 5.433, -6.962], [1.538, 5.434, -6.962], [3.079, 4.351, -6.981], [0.0, 4.347, -6.98], [1.542, 1.092, -6.887], [4.616, 1.092, -6.887], [3.079, 0.01, -6.9], [0.0, 0.016, -6.896], [4.618, 6.52, -5.397], [3.079, 3.282, -5.404], [4.617, 2.192, -5.382], [3.079, 7.608, -5.381], [1.539, 6.52, -5.397], [6.157, 3.28, -5.402], [1.54, 2.192, -5.382], [6.157, 7.608, -5.38], [0.0, 0.0, -3.848], [4.618, 5.442, -3.848], [0.0, 4.354, -3.848], [4.618, 1.088, -3.848], [3.079, 0.0, -3.848], [1.539, 5.442, -3.848], [3.079, 4.354, -3.848], [1.539, 1.088, -3.848], [1.539, 2.177, -2.309], [0.0, 7.619, -2.309], [1.539, 6.531, -2.309], [0.0, 3.265, -2.309], [4.618, 2.177, -2.309], [3.079, 7.619, -2.309], [4.618, 6.531, -2.309], [3.079, 3.265, -2.309], [3.079, 4.354, -0.77], [1.539, 1.088, -0.77], [3.079, 0.0, -0.77], [1.539, 5.442, -0.77], [6.157, 4.354, -0.77], [4.618, 1.088, -0.77], [6.157, 0.0, -0.77], [4.618, 5.442, -0.77], [4.618, 6.531, 0.77], [3.079, 3.265, 0.77], [4.618, 2.177, 0.77], [3.079, 7.619, 0.77], [1.539, 6.531, 0.77], [0.0, 3.265, 0.77], [1.539, 2.177, 0.77], [0.0, 7.619, 0.77], [0.0, 0.0, 2.309], [4.618, 5.442, 2.309], [0.0, 4.354, 2.309], [4.618, 1.088, 2.309], [3.079, 0.0, 2.309], [1.539, 5.442, 2.309], [3.079, 4.354, 2.309], [1.539, 1.088, 2.309], [1.539, 2.177, 3.848], [0.0, 7.619, 3.848], [1.539, 6.531, 3.848], [0.0, 3.265, 3.848], [4.618, 2.177, 3.848], [3.079, 7.619, 3.848], [4.618, 6.531, 3.848], [3.079, 3.265, 3.848], [3.078, 4.368, 5.383], [1.539, 1.076, 5.382], [3.078, -0.012, 5.398], [1.539, 5.458, 5.405], [0.001, 4.368, 5.383], [4.618, 1.077, 5.381], [-0.0, -0.012, 5.399], [4.618, 5.456, 5.403], [4.617, 2.191, 6.898], [1.539, 2.185, 6.902], [3.076, 3.268, 6.89], [0.002, 3.268, 6.89], [1.539, 6.526, 6.984], [4.617, 6.522, 6.983], [-0.001, 7.609, 6.965], [3.079, 7.609, 6.965], [6.151, 0.066, 8.442], [3.084, 0.066, 8.443], [4.617, 1.121, 8.431], [1.539, 1.114, 8.442], [3.08, 4.295, 8.463], [-0.003, 4.294, 8.463], [4.617, 5.394, 8.503], [1.539, 5.397, 8.513], [3.082, 3.2, 9.948], [6.153, 3.2, 9.948], [4.617, 2.179, 10.023], [1.539, 2.184, 10.038], [1.537, 6.13, 10.257], [4.618, 6.082, 10.26], [6.129, 7.936, 10.696], [3.104, 7.934, 10.696], [6.152, 4.55, 11.664], [3.082, 4.552, 11.663], [1.538, 1.076, 12.16], [4.616, 1.072, 12.158], [1.537, 6.81, 12.737], [3.074, 2.671, 13.937], [0.0, 2.671, 13.937], [3.157, 8.457, 14.282], [6.074, 8.457, 14.282], [3.226, 5.437, 14.314], [6.003, 5.438, 14.313], [1.536, 4.003, 16.138], [1.536, 1.18, 16.152], [1.536, 6.95, 16.196], [4.615, 3.972, 16.245], [4.615, 1.181, 16.215], [4.615, 6.967, 16.299], [0.029, 2.566, 18.183], [0.046, 8.415, 18.184], [0.039, 5.493, 18.183], [3.042, 2.566, 18.182], [3.024, 8.415, 18.184], [3.031, 5.493, 18.182], [4.613, 1.18, 20.15], [4.613, 6.966, 20.062], [4.612, 3.968, 20.115], [1.535, 1.18, 20.214], [1.535, 6.947, 20.168], [1.535, 4.0, 20.225]]}}, {"contact_face": "(110)", "contact_strains_percent": [5.6, 5.6], "area_angstrom2": 40.2, "formula": "C31Au24Si36", "electron_barrier_eV": 0.24, "hole_barrier_eV": 1.98, "interface_energy_J_per_m2": 1.74, "rough_electron_barriers_at_the_semiconductors_upper_and_lower_faces_from_the_field_in_its_middle_eV": [0.33, 0.15], "k_mesh": [6, 4, 1], "largest_force_eV_per_angstrom": 0.078, "relaxation_settled": true, "thickest_mixed_layer_angstrom": 0.0, "contact_atoms": 24, "contact_atoms_over_3.6_angstrom_from_the_semiconductors": 12, "structure_from_the_learned_potential": {"lattice_angstrom": [[3.079, 4.354, 0.0], [-6.157, 4.354, 0.0], [-1.983, 1.473, 28.903]], "species": ["Au", "Au", "Au", "Au", "Au", "Au", "Au", "Au", "Si", "Si", "Si", "C", "C", "C", "Si", "C", "Si", "Si", "Si", "C", "Si", "C", "Si", "C", "Si", "C", "Si", "C", "Si", "C", "Si", "C", "Si", "C", "Si", "C", "Si", "C", "Si", "C", "Si", "C", "Si", "C", "Si", "C", "Si", "C", "Si", "C", "Si", "C", "Si", "C", "Si", "C", "Si", "C", "Si", "C", "Si", "C", "Si", "C", "Si", "C", "Si", "Si", "Si", "C", "C", "C", "Si", "Si", "Si", "Au", "Au", "Au", "Au", "Au", "Au", "Au", "Au", "Au", "Au", "Au", "Au", "Au", "Au", "Au", "Au"], "cartesian_positions_angstrom": [[-1.079, 2.245, -11.563], [-2.938, 7.554, -12.708], [-2.252, 4.739, -12.084], [-4.54, 5.8, -11.033], [-0.486, 5.762, -10.378], [2.481, 4.279, -10.193], [-2.945, 4.007, -9.316], [-0.045, 3.295, -9.14], [-1.665, 1.631, -8.765], [-4.316, 6.217, -8.583], [-1.496, 6.599, -8.425], [-3.05, 7.547, -8.398], [1.523, 5.405, -6.956], [-1.506, 5.473, -6.893], [-3.08, 8.666, -6.927], [-4.642, 5.415, -6.901], [-0.013, 4.339, -6.916], [-3.077, 4.399, -6.896], [-1.535, 6.545, -5.359], [-3.064, 3.261, -5.405], [-4.623, 6.526, -5.388], [-3.086, 7.613, -5.378], [-1.543, 2.162, -5.412], [-0.01, 3.246, -5.4], [-3.079, 4.354, -3.848], [-1.539, 5.442, -3.848], [-6.157, 4.354, -3.848], [-4.618, 5.442, -3.848], [0.0, 4.354, -3.848], [-1.539, 1.088, -3.848], [-1.539, 6.531, -2.309], [-3.079, 3.265, -2.309], [-4.618, 6.531, -2.309], [-3.079, 7.619, -2.309], [-1.539, 2.177, -2.309], [0.0, 3.265, -2.309], [-3.079, 4.354, -0.77], [-1.539, 5.442, -0.77], [-6.157, 4.354, -0.77], [-4.618, 5.442, -0.77], [0.0, 4.354, -0.77], [-1.539, 1.088, -0.77], [-1.539, 6.531, 0.77], [-3.079, 3.265, 0.77], [-4.618, 6.531, 0.77], [-3.079, 7.619, 0.77], [-1.539, 2.177, 0.77], [0.0, 3.265, 0.77], [-3.079, 4.354, 2.309], [-1.539, 5.442, 2.309], [-6.157, 4.354, 2.309], [-4.618, 5.442, 2.309], [0.0, 4.354, 2.309], [-1.539, 1.088, 2.309], [-1.539, 6.531, 3.848], [-3.079, 3.265, 3.848], [-4.618, 6.531, 3.848], [-3.079, 7.619, 3.848], [-1.539, 2.177, 3.848], [0.0, 3.265, 3.848], [-3.087, 4.363, 5.382], [-1.547, 5.423, 5.343], [-6.139, 4.335, 5.416], [-4.631, 5.459, 5.436], [-0.006, 4.353, 5.367], [-1.525, 1.057, 5.407], [-1.534, 2.19, 6.908], [-1.457, 6.43, 6.913], [1.509, 2.237, 6.969], [-0.042, 3.321, 6.934], [-3.086, 3.24, 6.86], [-3.024, 7.553, 6.967], [-0.619, 4.584, 8.326], [-2.857, 3.856, 8.639], [-2.961, 8.345, 8.669], [-1.648, 1.299, 9.212], [-4.435, 5.68, 9.207], [-1.156, 6.877, 10.084], [-0.408, 3.78, 10.693], [2.395, 3.441, 10.878], [-2.883, 4.917, 11.451], [-2.142, 1.976, 12.093], [0.602, 1.422, 12.06], [-0.871, 4.626, 13.518], [-1.694, 7.371, 12.86], [-2.695, 2.824, 14.759], [-3.508, 5.531, 14.178], [1.816, 3.894, 13.528], [-2.32, 8.19, 15.642], [-0.05, 2.136, 14.839], [-1.369, 5.592, 16.298]]}, "structure_relaxed_in_r2scan": {"lattice_angstrom": [[3.079, 4.354, 0.0], [-6.157, 4.354, 0.0], [-1.932, 1.557, 28.828]], "species": ["Au", "Au", "Au", "Au", "Au", "Au", "Au", "Au", "Si", "Si", "Si", "C", "C", "C", "Si", "C", "Si", "Si", "Si", "C", "Si", "C", "Si", "C", "Si", "C", "Si", "C", "Si", "C", "Si", "C", "Si", "C", "Si", "C", "Si", "C", "Si", "C", "Si", "C", "Si", "C", "Si", "C", "Si", "C", "Si", "C", "Si", "C", "Si", "C", "Si", "C", "Si", "C", "Si", "C", "Si", "C", "Si", "C", "Si", "C", "Si", "Si", "Si", "C", "C", "C", "Si", "Si", "Si", "Au", "Au", "Au", "Au", "Au", "Au", "Au", "Au", "Au", "Au", "Au", "Au", "Au", "Au", "Au", "Au"], "cartesian_positions_angstrom": [[-1.064, 2.195, -11.56], [-2.916, 7.537, -12.655], [-2.287, 4.654, -12.05], [-4.512, 5.869, -11.007], [-0.492, 5.75, -10.408], [2.556, 4.295, -10.154], [-2.994, 3.983, -9.282], [-0.036, 3.318, -9.134], [-1.653, 1.643, -8.775], [-4.326, 6.228, -8.576], [-1.557, 6.514, -8.459], [-3.048, 7.541, -8.378], [1.528, 5.417, -6.954], [-1.501, 5.465, -6.885], [-3.083, 8.67, -6.927], [-4.644, 5.417, -6.899], [0.001, 4.345, -6.922], [-3.071, 4.401, -6.898], [-1.534, 6.547, -5.365], [-3.064, 3.264, -5.397], [-4.626, 6.531, -5.391], [-3.085, 7.615, -5.369], [-1.536, 2.168, -5.417], [-0.005, 3.255, -5.394], [-3.079, 4.354, -3.848], [-1.539, 5.442, -3.848], [-6.157, 4.354, -3.848], [-4.618, 5.442, -3.848], [0.0, 4.354, -3.848], [-1.539, 1.088, -3.848], [-1.539, 6.531, -2.309], [-3.079, 3.265, -2.309], [-4.618, 6.531, -2.309], [-3.079, 7.619, -2.309], [-1.539, 2.177, -2.309], [0.0, 3.265, -2.309], [-3.079, 4.354, -0.77], [-1.539, 5.442, -0.77], [-6.157, 4.354, -0.77], [-4.618, 5.442, -0.77], [0.0, 4.354, -0.77], [-1.539, 1.088, -0.77], [-1.539, 6.531, 0.77], [-3.079, 3.265, 0.77], [-4.618, 6.531, 0.77], [-3.079, 7.619, 0.77], [-1.539, 2.177, 0.77], [0.0, 3.265, 0.77], [-3.079, 4.354, 2.309], [-1.539, 5.442, 2.309], [-6.157, 4.354, 2.309], [-4.618, 5.442, 2.309], [0.0, 4.354, 2.309], [-1.539, 1.088, 2.309], [-1.539, 6.531, 3.848], [-3.079, 3.265, 3.848], [-4.618, 6.531, 3.848], [-3.079, 7.619, 3.848], [-1.539, 2.177, 3.848], [0.0, 3.265, 3.848], [-3.089, 4.366, 5.388], [-1.551, 5.421, 5.322], [-6.141, 4.339, 5.423], [-4.633, 5.468, 5.434], [-0.011, 4.352, 5.371], [-1.532, 1.061, 5.406], [-1.541, 2.181, 6.927], [-1.458, 6.428, 6.891], [1.5, 2.252, 6.975], [-0.059, 3.33, 6.938], [-3.094, 3.237, 6.858], [-3.022, 7.553, 6.974], [-0.656, 4.617, 8.309], [-2.866, 3.893, 8.61], [-2.96, 8.301, 8.694], [-1.658, 1.273, 9.202], [-4.481, 5.683, 9.196], [-1.113, 6.927, 10.112], [-0.394, 3.727, 10.649], [2.394, 3.4, 10.892], [-2.844, 4.954, 11.443], [-2.15, 1.949, 12.033], [0.6, 1.393, 12.036], [-0.866, 4.622, 13.501], [-1.688, 7.422, 12.896], [-2.659, 2.792, 14.685], [-3.485, 5.532, 14.146], [1.828, 3.953, 13.527], [-2.286, 8.191, 15.617], [-0.004, 2.179, 14.812], [-1.301, 5.629, 16.291]]}}, {"contact_face": "(111)", "contact_strains_percent": [6.7, -5.2], "area_angstrom2": 67.0, "formula": "C65Au54Si70", "electron_barrier_eV": 0.3, "hole_barrier_eV": 1.92, "interface_energy_J_per_m2": 2.0, "rough_electron_barriers_at_the_semiconductors_upper_and_lower_faces_from_the_field_in_its_middle_eV": [0.47, 0.14], "k_mesh": [6, 2, 1], "largest_force_eV_per_angstrom": 0.095, "relaxation_settled": true, "thickest_mixed_layer_angstrom": 0.0, "contact_atoms": 54, "contact_atoms_over_3.6_angstrom_from_the_semiconductors": 36, "structure_from_the_learned_potential": {"lattice_angstrom": [[3.079, 4.354, 0.0], [-9.236, 8.707, 0.0], [1.525, -4.518, 36.231]], "species": ["Au", "Au", "Au", "Au", "Au", "Au", "Au", "Au", "Au", "Au", "Au", "Au", "Au", "Au", "Au", "Au", "Au", "Au", "Au", "Si", "Si", "Si", "Si", "C", "Si", "C", "Si", "C", "C", "C", "Si", "Si", "C", "Si", "Si", "C", "C", "C", "C", "Si", "Si", "C", "C", "Si", "Si", "Si", "Si", "C", "Si", "C", "Si", "C", "Si", "C", "Si", "C", "Si", "C", "Si", "C", "Si", "C", "Si", "C", "Si", "C", "Si", "C", "Si", "C", "Si", "C", "Si", "C", "Si", "C", "Si", "C", "Si", "C", "Si", "C", "Si", "C", "Si", "C", "Si", "C", "Si", "C", "Si", "C", "Si", "C", "Si", "C", "Si", "C", "Si", "C", "Si", "C", "Si", "C", "Si", "C", "Si", "C", "Si", "C", "Si", "C", "Si", "C", "Si", "C", "Si", "C", "Si", "C", "Si", "C", "Si", "C", "Si", "C", "C", "Si", "Si", "C", "Si", "Si", "C", "Si", "C", "C", "Si", "C", "C", "C", "Si", "Si", "Si", "C", "C", "Si", "Si", "C", "C", "Si", "C", "Si", "Si", "Si", "Au", "Au", "Au", "Au", "Au", "Au", "Au", "Au", "Au", "Au", "Au", "Au", "Au", "Au", "Au", "Au", "Au", "Au", "Au", "Au", "Au", "Au", "Au", "Au", "Au", "Au", "Au", "Au", "Au", "Au", "Au", "Au", "Au", "Au", "Au"], "cartesian_positions_angstrom": [[0.634, 4.306, -14.893], [-2.004, 2.807, -14.86], [-1.533, 8.266, -14.677], [0.319, 1.272, -14.838], [-6.673, 8.297, -14.663], [-6.192, 11.173, -14.706], [-4.256, 6.785, -14.509], [-3.857, 9.761, -14.194], [-1.779, 5.502, -13.752], [2.343, 4.146, -12.645], [-0.308, 3.129, -12.525], [-3.179, 3.318, -12.425], [-7.516, 9.923, -12.326], [-2.952, 7.81, -12.244], [-5.687, 7.633, -12.129], [-5.073, 11.034, -11.697], [-1.518, 5.902, -10.782], [-4.377, 5.618, -10.711], [1.357, 5.667, -10.634], [-0.286, 3.837, -10.218], [-6.006, 12.895, -10.145], [-2.778, 3.864, -10.126], [-3.201, 8.716, -10.055], [-7.67, 9.689, -10.02], [-6.129, 8.699, -9.981], [-4.652, 9.801, -9.93], [-7.686, 10.825, -8.541], [-6.182, 11.944, -8.507], [-3.074, 7.675, -8.463], [0.011, 3.203, -8.468], [-4.623, 10.877, -8.447], [-4.613, 6.574, -8.444], [-6.158, 7.595, -8.448], [-1.546, 6.604, -8.43], [-1.543, 2.17, -8.382], [-3.069, 3.263, -8.377], [-1.532, 5.441, -6.96], [-7.701, 9.778, -6.956], [-4.608, 5.456, -6.934], [-9.232, 8.681, -6.956], [0.003, 4.332, -6.953], [1.538, 5.4, -6.916], [-4.626, 9.801, -6.907], [-6.157, 8.703, -6.916], [-3.084, 8.74, -6.908], [-3.077, 4.38, -6.901], [-4.622, 10.887, -5.375], [-6.158, 7.617, -5.383], [-1.532, 6.536, -5.384], [-3.074, 3.268, -5.39], [-4.617, 6.544, -5.377], [-3.07, 7.622, -5.395], [-7.697, 10.873, -5.402], [-6.161, 11.968, -5.401], [-1.538, 2.17, -5.38], [-0.005, 3.258, -5.406], [-6.157, 8.708, -3.848], [-4.618, 9.796, -3.848], [-3.079, 4.354, -3.848], [-1.539, 5.442, -3.848], [-3.079, 8.708, -3.848], [-4.618, 5.442, -3.848], [-9.236, 8.708, -3.848], [-7.696, 9.796, -3.848], [0.0, 4.354, -3.848], [1.539, 5.442, -3.848], [-4.618, 10.884, -2.309], [-6.157, 7.619, -2.309], [-1.539, 6.531, -2.309], [-3.079, 3.265, -2.309], [-4.618, 6.531, -2.309], [-3.079, 7.619, -2.309], [-7.696, 10.884, -2.309], [-6.157, 11.973, -2.309], [-1.539, 2.177, -2.309], [0.0, 3.265, -2.309], [-6.157, 8.708, -0.77], [-4.618, 9.796, -0.77], [-3.079, 4.354, -0.77], [-1.539, 5.442, -0.77], [-3.079, 8.708, -0.77], [-4.618, 5.442, -0.77], [-9.236, 8.708, -0.77], [-7.696, 9.796, -0.77], [0.0, 4.354, -0.77], [1.539, 5.442, -0.77], [-4.618, 10.884, 0.77], [-6.157, 7.619, 0.77], [-1.539, 6.531, 0.77], [-3.079, 3.265, 0.77], [-4.618, 6.531, 0.77], [-3.079, 7.619, 0.77], [-7.696, 10.884, 0.77], [-6.157, 11.973, 0.77], [-1.539, 2.177, 0.77], [0.0, 3.265, 0.77], [-6.157, 8.708, 2.309], [-4.618, 9.796, 2.309], [-3.079, 4.354, 2.309], [-1.539, 5.442, 2.309], [-3.079, 8.708, 2.309], [-4.618, 5.442, 2.309], [-9.236, 8.708, 2.309], [-7.696, 9.796, 2.309], [0.0, 4.354, 2.309], [1.539, 5.442, 2.309], [-4.618, 10.884, 3.848], [-6.157, 7.619, 3.848], [-1.539, 6.531, 3.848], [-3.079, 3.265, 3.848], [-4.618, 6.531, 3.848], [-3.079, 7.619, 3.848], [-7.696, 10.884, 3.848], [-6.157, 11.973, 3.848], [-1.539, 2.177, 3.848], [0.0, 3.265, 3.848], [-6.16, 8.721, 5.361], [-4.616, 9.796, 5.385], [-3.076, 4.343, 5.4], [-1.537, 5.434, 5.407], [-3.082, 8.698, 5.386], [-4.614, 5.419, 5.368], [-9.238, 8.717, 5.385], [-7.699, 9.805, 5.385], [0.004, 4.344, 5.415], [1.533, 5.455, 5.419], [-6.153, 7.608, 6.847], [-4.632, 6.521, 6.875], [-4.619, 10.899, 6.914], [-6.149, 11.987, 6.915], [-7.668, 10.876, 6.938], [-1.549, 6.518, 6.953], [-3.088, 7.601, 6.926], [-1.54, 2.181, 6.984], [0.009, 3.257, 6.983], [-3.096, 3.266, 6.985], [-6.07, 8.631, 8.408], [-4.6, 9.815, 8.451], [-4.71, 5.474, 8.449], [-7.606, 9.738, 8.462], [-9.173, 8.713, 8.46], [-3.151, 4.423, 8.486], [-3.112, 8.703, 8.471], [-1.545, 5.413, 8.506], [1.545, 5.421, 8.528], [0.02, 4.318, 8.576], [-4.979, 6.881, 9.717], [-6.055, 12.012, 9.935], [-3.273, 7.591, 9.943], [-7.527, 10.87, 9.977], [0.123, 3.123, 10.013], [-1.889, 6.396, 10.071], [-1.313, 2.013, 10.134], [-4.817, 10.679, 10.117], [-3.209, 3.557, 10.754], [-6.296, 9.598, 11.764], [-6.18, 6.612, 11.789], [-9.001, 8.746, 11.828], [-3.458, 8.164, 12.043], [-1.791, 5.434, 12.214], [0.426, 3.203, 12.232], [1.022, 5.952, 12.368], [-3.415, 3.854, 13.863], [-4.987, 11.221, 14.063], [-5.381, 8.276, 14.151], [-7.808, 9.834, 14.182], [-5.698, 5.322, 14.268], [1.893, 4.068, 14.431], [-3.028, 6.713, 14.44], [-0.909, 2.728, 14.669], [-0.52, 5.52, 14.702], [0.501, 6.794, 16.989], [0.215, 3.917, 16.989], [-0.164, 0.992, 16.797], [-1.888, 8.177, 16.691], [-2.308, 5.278, 16.883], [-4.317, 9.61, 16.609], [-4.706, 6.717, 16.685], [-6.682, 11.092, 16.6], [-7.051, 8.199, 16.537], [-1.241, 6.549, 19.308], [-1.61, 3.701, 19.311], [1.257, 5.151, 19.4], [-3.616, 8.03, 19.092], [-3.995, 5.112, 19.2], [-5.964, 9.568, 18.976], [-6.308, 6.642, 19.024], [0.815, 2.21, 19.226], [-5.607, 12.432, 18.983]]}, "structure_relaxed_in_r2scan": {"lattice_angstrom": [[3.079, 4.354, 0.0], [-9.236, 8.707, 0.0], [1.523, -4.513, 36.127]], "species": ["Au", "Au", "Au", "Au", "Au", "Au", "Au", "Au", "Au", "Au", "Au", "Au", "Au", "Au", "Au", "Au", "Au", "Au", "Au", "Si", "Si", "Si", "Si", "C", "Si", "C", "Si", "C", "C", "C", "Si", "Si", "C", "Si", "Si", "C", "C", "C", "C", "Si", "Si", "C", "C", "Si", "Si", "Si", "Si", "C", "Si", "C", "Si", "C", "Si", "C", "Si", "C", "Si", "C", "Si", "C", "Si", "C", "Si", "C", "Si", "C", "Si", "C", "Si", "C", "Si", "C", "Si", "C", "Si", "C", "Si", "C", "Si", "C", "Si", "C", "Si", "C", "Si", "C", "Si", "C", "Si", "C", "Si", "C", "Si", "C", "Si", "C", "Si", "C", "Si", "C", "Si", "C", "Si", "C", "Si", "C", "Si", "C", "Si", "C", "Si", "C", "Si", "C", "Si", "C", "Si", "C", "Si", "C", "Si", "C", "Si", "C", "Si", "C", "C", "Si", "Si", "C", "Si", "Si", "C", "Si", "C", "C", "Si", "C", "C", "C", "Si", "Si", "Si", "C", "C", "Si", "Si", "C", "C", "Si", "C", "Si", "Si", "Si", "Au", "Au", "Au", "Au", "Au", "Au", "Au", "Au", "Au", "Au", "Au", "Au", "Au", "Au", "Au", "Au", "Au", "Au", "Au", "Au", "Au", "Au", "Au", "Au", "Au", "Au", "Au", "Au", "Au", "Au", "Au", "Au", "Au", "Au", "Au"], "cartesian_positions_angstrom": [[0.588, 4.359, -14.905], [-1.992, 2.838, -14.862], [-1.528, 8.281, -14.643], [0.321, 1.294, -14.817], [-6.729, 8.241, -14.667], [-6.182, 11.063, -14.694], [-4.243, 6.857, -14.547], [-3.779, 9.821, -13.983], [-1.835, 5.481, -13.701], [2.331, 4.13, -12.715], [-0.291, 3.104, -12.534], [-3.151, 3.221, -12.411], [-7.543, 9.88, -12.304], [-2.958, 7.752, -12.222], [-5.709, 7.657, -12.126], [-5.118, 11.057, -11.629], [-1.5, 5.878, -10.74], [-4.395, 5.666, -10.69], [1.398, 5.619, -10.628], [-0.278, 3.819, -10.223], [-5.988, 12.874, -10.119], [-2.8, 3.873, -10.14], [-3.198, 8.72, -10.061], [-7.665, 9.676, -9.997], [-6.122, 8.696, -9.977], [-4.652, 9.796, -9.907], [-7.684, 10.824, -8.529], [-6.18, 11.941, -8.484], [-3.079, 7.677, -8.466], [0.008, 3.201, -8.469], [-4.624, 10.879, -8.436], [-4.617, 6.578, -8.442], [-6.162, 7.599, -8.438], [-1.542, 6.615, -8.43], [-1.542, 2.165, -8.393], [-3.06, 3.263, -8.389], [-1.529, 5.446, -6.956], [-7.703, 9.781, -6.94], [-4.608, 5.456, -6.933], [-9.234, 8.685, -6.947], [0.006, 4.336, -6.956], [1.54, 5.405, -6.914], [-4.626, 9.803, -6.894], [-6.16, 8.709, -6.916], [-3.085, 8.742, -6.91], [-3.072, 4.382, -6.91], [-4.623, 10.888, -5.372], [-6.159, 7.618, -5.381], [-1.531, 6.538, -5.391], [-3.072, 3.27, -5.389], [-4.617, 6.544, -5.382], [-3.071, 7.623, -5.392], [-7.698, 10.876, -5.4], [-6.161, 11.97, -5.392], [-1.537, 2.172, -5.386], [-0.005, 3.262, -5.402], [-6.157, 8.708, -3.848], [-4.618, 9.796, -3.848], [-3.079, 4.354, -3.848], [-1.539, 5.442, -3.848], [-3.079, 8.708, -3.848], [-4.618, 5.442, -3.848], [-9.236, 8.708, -3.848], [-7.696, 9.796, -3.848], [0.0, 4.354, -3.848], [1.539, 5.442, -3.848], [-4.618, 10.884, -2.309], [-6.157, 7.619, -2.309], [-1.539, 6.531, -2.309], [-3.079, 3.265, -2.309], [-4.618, 6.531, -2.309], [-3.079, 7.619, -2.309], [-7.696, 10.884, -2.309], [-6.157, 11.973, -2.309], [-1.539, 2.177, -2.309], [0.0, 3.265, -2.309], [-6.157, 8.708, -0.77], [-4.618, 9.796, -0.77], [-3.079, 4.354, -0.77], [-1.539, 5.442, -0.77], [-3.079, 8.708, -0.77], [-4.618, 5.442, -0.77], [-9.236, 8.708, -0.77], [-7.696, 9.796, -0.77], [0.0, 4.354, -0.77], [1.539, 5.442, -0.77], [-4.618, 10.884, 0.77], [-6.157, 7.619, 0.77], [-1.539, 6.531, 0.77], [-3.079, 3.265, 0.77], [-4.618, 6.531, 0.77], [-3.079, 7.619, 0.77], [-7.696, 10.884, 0.77], [-6.157, 11.973, 0.77], [-1.539, 2.177, 0.77], [0.0, 3.265, 0.77], [-6.157, 8.708, 2.309], [-4.618, 9.796, 2.309], [-3.079, 4.354, 2.309], [-1.539, 5.442, 2.309], [-3.079, 8.708, 2.309], [-4.618, 5.442, 2.309], [-9.236, 8.708, 2.309], [-7.696, 9.796, 2.309], [0.0, 4.354, 2.309], [1.539, 5.442, 2.309], [-4.618, 10.884, 3.848], [-6.157, 7.619, 3.848], [-1.539, 6.531, 3.848], [-3.079, 3.265, 3.848], [-4.618, 6.531, 3.848], [-3.079, 7.619, 3.848], [-7.696, 10.884, 3.848], [-6.157, 11.973, 3.848], [-1.539, 2.177, 3.848], [0.0, 3.265, 3.848], [-6.162, 8.722, 5.361], [-4.619, 9.8, 5.389], [-3.082, 4.346, 5.399], [-1.543, 5.436, 5.403], [-3.086, 8.701, 5.391], [-4.618, 5.424, 5.374], [-9.239, 8.721, 5.385], [-7.698, 9.808, 5.383], [-0.001, 4.346, 5.415], [1.528, 5.454, 5.412], [-6.158, 7.62, 6.845], [-4.643, 6.529, 6.884], [-4.62, 10.91, 6.922], [-6.155, 11.996, 6.913], [-7.672, 10.883, 6.937], [-1.558, 6.519, 6.952], [-3.097, 7.608, 6.934], [-1.549, 2.186, 6.978], [0.003, 3.256, 6.976], [-3.109, 3.268, 6.972], [-6.073, 8.637, 8.41], [-4.605, 9.826, 8.463], [-4.719, 5.491, 8.461], [-7.616, 9.748, 8.458], [-9.185, 8.734, 8.454], [-3.167, 4.417, 8.474], [-3.116, 8.71, 8.485], [-1.557, 5.404, 8.494], [1.528, 5.428, 8.52], [0.009, 4.313, 8.566], [-4.982, 6.893, 9.754], [-6.073, 12.033, 9.919], [-3.262, 7.576, 9.961], [-7.54, 10.878, 9.974], [0.103, 3.114, 10.01], [-1.898, 6.344, 10.075], [-1.347, 2.025, 10.121], [-4.886, 10.658, 10.136], [-3.232, 3.524, 10.701], [-6.37, 9.605, 11.742], [-6.247, 6.685, 11.773], [-9.05, 8.677, 11.843], [-2.944, 8.276, 11.968], [-1.852, 5.334, 12.198], [0.404, 3.211, 12.21], [0.979, 5.976, 12.366], [-3.346, 3.931, 14.109], [-5.0, 11.208, 14.024], [-5.335, 8.321, 14.035], [-7.826, 9.782, 14.168], [-5.659, 5.411, 14.261], [1.879, 4.043, 14.419], [-3.002, 6.808, 14.385], [-0.872, 2.708, 14.665], [-0.54, 5.519, 14.665], [0.499, 6.784, 16.934], [0.251, 3.916, 16.974], [-0.169, 0.97, 16.771], [-1.892, 8.181, 16.686], [-2.295, 5.271, 16.84], [-4.312, 9.595, 16.549], [-4.678, 6.721, 16.643], [-6.685, 11.039, 16.556], [-7.038, 8.156, 16.491], [-1.219, 6.481, 19.227], [-1.566, 3.647, 19.227], [1.316, 5.108, 19.359], [-3.625, 7.944, 19.03], [-3.96, 5.031, 19.147], [-5.929, 9.512, 18.901], [-6.274, 6.57, 18.96], [0.829, 2.144, 19.174], [-5.571, 12.357, 18.875]]}}], "notes_on_the_results": {"notes": ["at electron barriers under 0.02 eV the Fermi level is inside r²SCAN's own conduction band, whose electrons may hold the barrier up", "the search could add or remove atoms at the chemical potentials given, as if from a reservoir, and the interface energy includes what that gained; had the two crystals been their only source, with pure elements left over, the same cells would give 2.07 J/m², or less if those elements reacted in turn", "in cell 3 the thin contact has sheared, changed its structure or lost its order, as most atoms in its middle have left its crystal's sites, and the interface energy includes what that gained"]}, "run_times": ["structure search with the learned potential PET-MAD, 5 runs (70 to 200 atoms): 306 to 1,261 s each on 16 vCPUs (AMD EPYC, Intel Xeon).", "r²SCAN relaxation in our DFT code, 4 runs (70 to 189 atoms): 66 to 465 s each on 16 vCPUs (AMD EPYC).", "r²SCAN single point in our DFT code (70 atoms): 99 s on 16 vCPUs (AMD EPYC).", "r²SCAN single point in our DFT code, 3 runs (91 to 189 atoms): 132 to 308 s each on 16 vCPUs (AMD EPYC, Intel Xeon)."]}